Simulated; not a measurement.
{"title": "Diffusion of Sn through NbC, by Nb vacancies", "series": ["Guests in NbC, on the Nb site", "Sn in conducting carbides, on a metal's site"], "method": "Plane-wave PAW DFT in our DFT code, in a neutral periodic cell of the ideal crystal, of fixed size, at 0 K, with no zero-point energy or spin–orbit coupling. The learned potential PET-OMat-S 1.0 proposed starting structures, and gives none of the values. r²SCAN relaxed them with quicker settings: a 2×2×2 k-mesh, a smearing of 0.2 eV, coarser grids, larger cores for a host's late metals, and plane waves that fade out around 390 eV. r²SCAN's energies are single points at those structures, on a 5×5×5 mesh (interpolated from a coarser one) with that cutoff at 390 eV and a search for lower electronic and magnetic states, and are extrapolated from a smearing of 0.1 eV to none. PBEsol, RPBE and optB86b-vdW gave single points on the coarse mesh, with spin only where r²SCAN has moments and with those structures stretched to each one's own lattice, and take r²SCAN's correction for the mesh.", "search": "The potential found 33 forms and tried 172 paths between them. r²SCAN then made 27 relaxations, screened the saddles that could matter by single points, and made 17 climbing-image elastic bands, from bent starts. No saddle's vibrations were calculated. The search allows one vacancy, within 5.8 Å of the guest, and at most one host atom on a wrong site, so it leaves out clusters of vacancies. This is diffusion through the perfect lattice, while in a real film grain boundaries are often much faster.", "definitions": "The migration barrier is the highest saddle of the lowest path found on which the guest can travel without end, over the defect's lowest form. The pair has to travel as a whole, so the vacancy must also get round the guest, or leave it and come back. A binding energy is positive where the two attract. The activation energies are the highest saddle over the lone guest on its site, with and without the cost of making the vacancy, and hold at low temperature while few guests are paired. But where a vacancy costs less than the binding energy, most guests on these sites are paired in equilibrium, so the one with equilibrium vacancies counts from the pair, and equals the migration barrier. Clusters aren't allowed for. A guest that prefers another sort of site has to pay that difference too. A removed host atom goes to a reservoir at either of two limits. Each is where the host meets that pure element (body-centred cubic Nb; diamond) or, if that comes first, where the other element's vacancies cost nothing. Each method has its own limits, which are named as in r²SCAN. These are outer bounds, which ignore antisites, the host's other compounds and any that the guest would form. A relaxation volume is by how much the defect would swell a free crystal, and directions are on the conventional cell's three axes.", "known_errors": "Against measurements, the main method's activation energies with equilibrium vacancies, taken at a pure element's chemical potential or midway between the two and not at these records' narrower limits, were 51% off on average (2.25 eV, and at worst 101% too high, for Mo in MoSi₂) for 10 cases in TiC, ZrC, NbC, NiAl, MoSi₂, TiSi₂, CoSi₂ and TiN, and 9 were too high. That misses our mark for the values. The other functionals erred alike. The cell's size and the search's limits explain a part. The rest, which wasn't tested, is probably that real samples are off stoichiometry, and diffuse by clusters of defects or along boundaries. So diffusion in a real film may be many decades faster. The barrier wasn't checked apart from the other terms. In tests, a final mesh 1.6 times as dense moved 9 barriers by 0.01 eV on average (0.4% of their size, and 0.03 eV at most), and 21 vacancies' formation energies by 0.03 eV on average (1.4% of their size, and 0.13 eV at most). Cells of twice the size moved 14 barriers by 0.09 eV on average (3.0% of their size, and 0.39 eV at most), and 12 vacancies' formation energies by 0.07 eV on average (2.3% of their size, and 0.29 eV at most). VASP in our DFT code's place moved 7 barriers by 0.01 eV on average (0.3% of their size, and 0.02 eV at most), and 4 vacancies' formation energies by 0.01 eV on average (0.3% of their size, and 0.02 eV at most). The search can miss a lower path or form. Of 53 routes that a test searched again, twice as hard and with other potentials, 4 ended with a saddle or a resting form over 0.1 eV lower, and 2 with one that much higher, by up to 23% of the barrier. Binding energies are less sure in proportion. The denser mesh moved 7 of them by 0.03 eV on average (9% of their size, and 0.06 eV at most), and the larger cells moved 10 by 0.04 eV (10%, and 0.14 eV at most).", "doubts": ["Some of these results are doubtful; see the notes after them."], "host": {"name": "NbC", "structure": "rock salt", "space_group": "Fm-3m (225)", "r²SCAN lattice constants, Å": [4.482, 4.482, 4.482], "r²SCAN bulk modulus, GPa": 311, "supercell": "128 sites, at least 12.68 Å from their images", "formation energy, eV per atom": {"r²SCAN": -0.69, "PBEsol": -0.63, "RPBE": -0.61, "optB86b-vdW": -0.65}, "r²SCAN mean Bader charges, e": {"Nb": 1.85, "C": -1.85}, "r²SCAN chemical potentials, in eV from the pure elements'": {"Nb-rich (where C vacancies cost nothing)": {"Nb": -1.32, "C": -0.06}, "C-rich": {"Nb": -1.38, "C": 0.0}}}, "values": {"migration barrier, eV": {"r²SCAN": 4.72, "PBEsol": 5.01, "RPBE": 4.57, "optB86b-vdW": 4.85}, "vacancy's formation energy, eV": {"against pure Nb": {"r²SCAN": 4.43, "PBEsol": 4.94, "RPBE": 4.22, "optB86b-vdW": 4.68}, "Nb-rich (where C vacancies cost nothing)": {"r²SCAN": 3.11, "optB86b-vdW": 3.5}, "C-rich": {"r²SCAN": 3.04, "optB86b-vdW": 3.38}}, "activation energy with equilibrium vacancies, eV": {"Nb-rich (where C vacancies cost nothing)": {"r²SCAN": 7.77, "optB86b-vdW": 8.35}, "C-rich": {"r²SCAN": 7.71, "optB86b-vdW": 8.22}}, "binding energy of the lowest pair, eV": {"r²SCAN": 0.05, "PBEsol": 0.01, "RPBE": 0.02, "optB86b-vdW": 0.01}, "activation energy at a fixed concentration of vacancies, eV": {"r²SCAN": 4.67, "PBEsol": 5.01, "RPBE": 4.56, "optB86b-vdW": 4.84}, "r²SCAN binding energy of a pair 5.49 Å apart, partly with the quicker settings, eV": 0.0, "the path's highest hop that moves the guest": {"in which": "the guest moves 2.84 Å", "its top over the lowest pair, eV": {"r²SCAN": 1.76, "PBEsol": 1.86, "RPBE": 1.67, "optB86b-vdW": 1.77}}, "directions": "That barrier is for travel in all three dimensions.", "agreement": "r²SCAN, PBEsol, RPBE and optB86b-vdW put the migration barrier from 4.57 to 5.01 eV, a spread of 9% of r²SCAN's value."}, "rates": {"about": "Each is log₁₀ of a rate in s⁻¹, as ν exp(−E/kT) with that functional's energy. ν is 5.1 THz, the frequency in a sine-shaped well of the limiting hop's r²SCAN height, length and mass. That leaves out the entropy and the number of equivalent hops, which can add two or more decades, and an error of 0.1 eV is 0.75 decades at 400 °C.", "one pair's passages over the highest saddle": {"100 °C": {"r²SCAN": -51.0, "PBEsol": -55.0, "RPBE": -49.1, "optB86b-vdW": -52.8}, "400 °C": {"r²SCAN": -22.6, "PBEsol": -24.8, "RPBE": -21.5, "optB86b-vdW": -23.6}, "800 °C": {"r²SCAN": -9.5, "PBEsol": -10.8, "RPBE": -8.8, "optB86b-vdW": -10.1}}}, "the lowest form, in r²SCAN": {"form": "The guest is on a site of Nb, 0.01 Å from its centre. Empty site: Nb (4.5 Å from the guest).", "guest's nearest atoms' distances, Å": {"C": [2.22, 2.26, 2.29, 2.29, 2.29, 2.29]}, "guest's Bader charge, e": 1.77, "guest's Bader volume, Å³": 11.4, "guest's moment, μB": 0.0, "relaxation volume, Å³": 0.9, "atoms around the guest (x y z from it, Å)": "C 2.22 0.00 0.00; C -2.26 0.00 0.00; C -0.02 2.29 0.00; C -0.02 0.00 2.29; C -0.02 0.00 -2.29; C -0.02 -2.29 0.00; Nb -0.03 2.26 2.26; Nb 0.00 -2.27 -2.26; Nb -0.01 2.27 -2.27; Nb -0.01 -2.27 2.27; Nb 2.33 2.21 -0.01; Nb 2.33 -0.01 2.21; Nb 2.32 -0.01 -2.22; Nb 2.32 -2.22 -0.01; Nb -2.29 0.00 -2.26; Nb -2.29 -2.26 0.00; Nb -2.30 2.26 0.01; Nb -2.30 0.01 2.26"}, "the highest saddle, in r²SCAN": {"on a hop in which": "an atom of Nb moves 3.01 Å", "that atom's nearest atoms' distances, Å": {"C": [1.98, 1.98, 2.22, 2.27]}, "guest's nearest atoms' distances, Å": {"C": [2.19, 2.26, 2.29, 2.29, 2.36, 2.38]}, "guest's Bader charge, e": 1.75, "guest's Bader volume, Å³": 11.8, "guest's moment, μB": 0.0, "relaxation volume, Å³": 8.9, "atoms around the guest (x y z from it, Å)": "C -0.01 2.18 -0.24; C -0.09 -0.03 2.26; C -2.28 -0.15 -0.18; C 2.28 -0.12 -0.13; C 0.00 -2.36 -0.13; C 0.01 -0.13 -2.38; Nb 2.28 2.14 -0.12; Nb 2.31 -0.05 2.11; Nb -2.26 2.17 -0.21; Nb -2.42 -0.28 1.99; Nb 0.02 -2.35 2.13; Nb 0.00 2.16 -2.44; Nb 2.25 -2.38 -0.14; Nb -2.24 -0.11 -2.40; Nb 2.28 -0.14 -2.38; Nb -2.23 -2.44 -0.19; Nb 0.01 -2.40 -2.39"}, "path": {"about": "Energies here are r²SCAN's with the quicker settings, over form A, which is the lowest with the final ones. These hops can be repeated without end, and each round advances the guest by 1.58 Å along [1 0 -1] on average.", "forms": {"A": {"energy, eV": 0.0, "form": "The guest is on a site of Nb, 0.01 Å from its centre. Empty site: Nb (4.5 Å from the guest)."}, "B": {"energy, eV": 0.03, "form": "The guest is on a site of Nb, 0.16 Å from its centre. Empty site: Nb (3.0 Å from the guest)."}, "C": {"energy, eV": 0.05, "form": "The guest is on a site of Nb, 0.01 Å from its centre. Empty site: Nb (5.5 Å from the guest)."}}, "hops": [{"from": "B", "to": "C", "in which": "an atom of Nb moves 3.01 Å", "top, eV": 4.6}, {"from": "C", "to": "B", "in which": "an atom of Nb moves 3.01 Å", "top, eV": 4.6}, {"from": "B", "to": "B", "in which": "the guest moves 2.84 Å", "top, eV": 1.76}]}, "notes_on_the_results": {"doubts": ["In PBEsol and RPBE, unlike r²SCAN, this ideal crystal would gain by forming vacancies or its elements at any chemical potentials, so they have no values at the limits. In PBEsol that may come only from a slight distortion of the perfect supercell.", "A host atom's hop limits the path, and atoms can take wrong sites well under its top. Cycles with two host atoms on wrong sites weren't tried, so the barrier is an upper bound."]}, "run_times": ["r²SCAN relaxation of the perfect supercell, in our DFT code (128 atoms): 99 s on 16 vCPUs (AMD EPYC).", "r²SCAN single points at the full cutoff, on the fine mesh with a search for lower electronic states, and on the coarse mesh, in our DFT code, 2 runs (127 to 128 atoms): 658 to 736 s each on 16 vCPUs (AMD EPYC).", "single points in PBEsol, RPBE, optB86b-vdW, in our DFT code, 2 runs (127 to 128 atoms): 96 s each on 8 vCPUs (AMD EPYC).", "relaxations of a reference crystal or molecule in each functional, in our DFT code, 8 runs (1 to 8 atoms): 4 to 49 s each on 8 vCPUs (AMD EPYC).", "a search for forms and paths with the learned potential PET-OMat-S 1.0, which only proposes structures (127 atoms): 3,163 s on 8 vCPUs (AMD EPYC).", "a stretch of the search for the lowest path, which is many r²SCAN relaxations and elastic bands, in our DFT code (127 atoms): 552 s on one H100.", "r²SCAN single points at the full cutoff, on the fine mesh with a search for lower electronic states, and on the coarse mesh, in our DFT code, 6 runs (127 to 128 atoms): 25 to 40 s each on one H100.", "single points in PBEsol, RPBE, optB86b-vdW, in our DFT code, 2 runs (127 to 128 atoms): 15 to 33 s each on one H100.", "a search for single sites' forms with the learned potential PET-OMat-S 1.0, which only proposes structures, 2 runs (127 to 128 atoms): 127 to 439 s each on 4 vCPUs (AMD EPYC).", "r²SCAN relaxations of one site, in our DFT code, 2 runs (127 to 128 atoms): 99 to 807 s each on 8 vCPUs (AMD EPYC, AMD EPYC 9755)."]}